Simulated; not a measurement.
{"fragment": "CH3", "formula": "CH3", "face": "CoSi₂(111)", "about": "Part of a network of reactions for the thermal atomic layer deposition of CoSi2 on itself. The slab was cut from the crystal at rev-vdW-DF2's lattice (a = 5.349 Å), and is 10.7 Å thick, with its lowest 50% of atoms held and Si outermost. In rev-vdW-DF2 it had the lowest surface energy of 18 endings of 9 low-index faces that aren't polar, each in its smallest cell, at chemical potentials midway between those of the film's equilibria with its two neighbouring solids. In rev-vdW-DF2's tests of this slab with Cl, CO and an adatom, a finer k-mesh than the energies' moved an energy of adsorption by up to 0.02 eV (1.6%), a wider cell (where the site was the same) by 0.01 eV (1.2%), and more held layers by 0.09 eV (7.5%), where the percentages are of those energies' mean size.", "method": "Plane-wave PAW DFT. rev-vdW-DF2 made the structures and vibrations, from starts that learned potentials proposed, and r²SCAN+rVV10, optB88-vdW and RPBE are single points on those structures. optB88-vdW is close kin to rev-vdW-DF2, so their agreement shows little, and RPBE has no dispersion, so it binds large fragments too weakly. A star marks what is adsorbed. Each fragment is alone in its cell on a clean face, where a film that grows is crowded and rough. Energies are electronic, with no zero-point energy unless they say so. The slab is Co36Si72, with its lowest 54 atoms held, in a cell of 1.12 nm² by 25 Å, with a dipole correction. Its k-mesh is 2×2 shifted for structures and 3×3 shifted for energies, which are extrapolated from a Gaussian smearing of 0.2 eV. Each energy had a search for lower electronic states. rev-vdW-DF2's also tested for a magnet, and the other methods have spin only where it found one. Free molecules and solids were relaxed in rev-vdW-DF2 too, in cells and meshes of their own, and each method has one cutoff for them and the slab. Atoms count as bonded within 1.22 times the sum of their covalent radii plus 0.1 Å, and hollows of different stacking aren't told apart. Wavenumbers are with the slab held still, so by the reduced mass the stretch of a bond to one of its atoms is too low, by up to about half where that atom is much the lighter.", "search": "The learned potential PET-MAD relaxed 32 starts, which were made by docking it at random sites. It then tried 16 changes to the lowest. Another learned potential relaxed 96 more starts. DFT relaxed 3 of the proposed structures.", "known_errors": ["Against 9 binding energies of H, O and small molecules on Ru, Rh and Ir, derived from measurements, the mean absolute error was 0.33 eV (29% of the mean size) in rev-vdW-DF2, 0.49 (43%) in r²SCAN+rVV10, 0.33 (29%) in optB88-vdW and 0.29 (25%) in RPBE. In rev-vdW-DF2, all of them were too strong. RPBE's error is mostly that of NH₃ and two alkanes, which it binds too weakly or not at all. In rev-vdW-DF2, 7 differences between them of over 0.2 eV (0.61 on average) were 25% off, and 100% had the right sign. So rev-vdW-DF2 missed our pass mark (0.2 eV and 25%, with differences under 50% off and 85% right in sign). Trends between faces are barely tested. No measured case had a halogen, a precursor or a large ligand, or was on Mo or a compound.", "A random 75 early fragments were searched again, about three times as hard and from another seed. In rev-vdW-DF2 that found a state over 0.1 eV lower (3% of a mean formation energy) in 6 of them, by at most 0.8 eV. The larger ones among them had had about 50 to 65 starts on PET-MAD, where later ones have 112."], "adsorption_energy_eV": {"reaction": "CH3(g) → CH3*", "unpaired_electrons_in_the_gas": 1, "rev-vdW-DF2": -2.35, "r²SCAN+rVV10": -2.34, "optB88-vdW": -2.32, "RPBE": -1.9, "range": "0.45 eV, 20% of their mean size (0.03 eV without RPBE)", "signs": "agree"}, "formation_energy_eV": {"reaction": "CH4(g) → CH3* + 0.5 H2(g)", "rev-vdW-DF2": 0.11, "r²SCAN+rVV10": 0.01, "optB88-vdW": 0.09, "RPBE": 0.47, "range": "0.46 eV, 271% of their mean size (0.10 eV without RPBE)", "signs": "too near zero to tell"}, "desorption": {"about": "Whole, by detailed balance with an ideal gas, assuming that every collision sticks with no barrier, on 15 sites a nm². It may react sooner. The adsorbate's atoms vibrate harmonically on a rigid slab, with imaginary modes and those under 50 cm⁻¹ raised to that, which understates the entropy of what is loosely bound.", "°C": [200, 300, 400], "rev-vdW-DF2_zero_point_change_on_adsorbing_eV": 0.17, "free_energy_of_adsorption_at_10_Pa_eV": {"rev-vdW-DF2": [-1.1, -0.86, -0.62], "r²SCAN+rVV10": [-1.08, -0.85, -0.61], "optB88-vdW": [-1.07, -0.83, -0.59], "RPBE": [-0.64, -0.41, -0.17]}, "log10_rate_constant_per_s": {"rev-vdW-DF2": [-7.4, -3.3, -0.4], "r²SCAN+rVV10": [-7.2, -3.2, -0.3], "optB88-vdW": [-7.0, -3.0, -0.2], "RPBE": [-2.5, 0.7, 3.0], "range": [4.9, 4.0, 3.4], "range_without_RPBE": [0.4, 0.3, 0.2]}}, "in_rev-vdW-DF2": {"bonded": "C to 1 Si", "bonds_to_the_slab_Å": {"C1–Si(s)": [1.9]}, "own_bonds_Å": {"C1–H2": 1.1, "C1–H3": 1.1, "C1–H4": 1.1}, "bader_charge_e": -0.59, "bader_charges_e": {"C1": -0.67, "H2": 0.03, "H3": 0.03, "H4": 0.03}, "work_function_eV": {"clean": 5.15, "with_it": 4.94}, "largest_move_of_a_slab_atom_Å": 0.07, "wavenumbers_cm-1": "112 118 199 520 733 735 1199 1385 1387 2930 3020 3021", "poses_and_their_eV_above_it_on_the_structures_mesh": [["C to 1 Si", 0.0], ["C to 1 Co and 1 Si", 0.29]], "structure_Å": "C1 0.00 0.00 1.96; H2 -0.90 -0.52 2.33; H3 0.00 1.04 2.33; H4 0.90 -0.52 2.33; Si(s) -0.01 0.00 0.06"}, "run_times": ["a search for a fragment's poses with the learned potential PET-MAD (112 atoms): 199 s on 16 vCPUs (AMD EPYC).", "relaxations with a learned potential, and not DFT (112 atoms): 10 s on one shared H100.", "rev-vdW-DF2 relaxation of a slab, 4 runs (108 to 112 atoms): 32 to 122 s each on 16 vCPUs (AMD EPYC).", "rev-vdW-DF2 single point on a slab, with a search for lower electronic states, 3 runs (108 to 112 atoms): 21 to 415 s each on 16 vCPUs (AMD EPYC).", "r²SCAN+rVV10 single point on a slab, with a search for lower electronic states, 2 runs (108 to 112 atoms): 135 to 236 s each on 16 vCPUs (AMD EPYC).", "optB88-vdW single point on a slab, with a search for lower electronic states, 2 runs (108 to 112 atoms): 38 to 72 s each on 16 vCPUs (AMD EPYC).", "RPBE single point on a slab, with a search for lower electronic states, 2 runs (108 to 112 atoms): 31 to 62 s each on 16 vCPUs (AMD EPYC).", "rev-vdW-DF2 force constants of an adsorbate by finite differences in the DFT code (112 atoms): 522 s on 16 vCPUs (AMD EPYC)."]}